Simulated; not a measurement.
{"formula": "Tl3SmBi2S6", "space_group": "C2/m", "property": "band gap", "method": {"name": "HSE06, without phonons or spin–orbit coupling, but for the values that name the coupling", "program": "Our DFT code (and our DFT code for the ground state's spin–orbit coupling)", "known_error": "In our tests on 56 compounds of Tl, Pb or Bi, HSE06 without spin–orbit coupling missed the measured gap by 0.5 eV on average, and was usually too wide."}, "notes": ["Real 4f levels can lie within the gap, and absorb light below it.", "In our tests on 16 gaps under 4 eV, HSE06 with the coupling was 0.2 eV narrower than measured on average, and it can be 1 eV narrower in an ionic crystal.", "Coordinates of k are in the reciprocal axes of the conventional cell.", "The remaining notes are on the crystal's structure and ground state.", "Sm is calculated as trivalent, with its 4f electrons held in the core, so their moment and levels are left out. Its PAW file is pslibrary's, regenerated with an added f projector that was set by agreement with VASP.", "Sm's empty 4f level may really lie below the conduction band, and narrow the gap."], "structure": {"cell": {"a": 7.092, "b": 12.285, "c": 7.753, "beta": 107.77}, "sites": [["Tl", "2a", 0, 0, 0], ["Tl", "4g", 0, 0.3337, 0], ["Sm", "2d", 0, 0.5, 0.5], ["Bi", "4h", 0, 0.1666, 0.5], ["S", "4i", 0.2383, 0, 0.7084], ["S", "8j", 0.2354, 0.3344, 0.7095]], "relaxed_in": "r²SCAN+rVV10", "starting_structure": "a calculated one from the Alexandria database"}, "values": {"band_gap_eV": 1.54, "gap_type": "indirect", "valence_top_at": "zone-boundary point k = (0, 0, 0.5)", "conduction_bottom_at": "zone-boundary point k = (0, 1, 0)", "least_direct_gap_eV": 1.97, "least_direct_gap_at": "zone-boundary point k = (0, 1, 0)", "band_gap_with_spin_orbit_eV": 1.2, "least_direct_gap_with_spin_orbit_eV": 1.6}, "ground_state": {"method": "r²SCAN+rVV10", "program": "Our DFT code, and our DFT code for spin–orbit coupling", "energy_above_hull_meV_per_atom": 0, "band_gap_eV": 1.21, "band_gap_with_spin_orbit_eV": 0.87, "magnetic_order_without_4f_moments": "none"}, "notes_on_the_results": {"notes": ["The gap with spin–orbit coupling is HSE06's, less the 0.34 eV that the coupling takes from the gap in r²SCAN+rVV10 on this structure. That is only an estimate. The least direct gap with it is estimated in the same way. HSE06 itself wasn't run with the coupling, which the build that ran it can't add with 4f electrons in the core.", "The remaining notes are on the crystal's structure and ground state.", "The earlier builds can't add it with PAW files that hold 4f electrons in the core. The two runs' gaps are 0.87 eV with the coupling and 1.22 eV without it, and the gap that is given adds that change to the ground state's own."]}, "run_times": {"this_property": ["Our DFT code, HSE06 single point with band energies (12 atoms, 48 k-points, bands at 4 k-points): 4.5 min on 16 vCPUs (Intel Xeon)."]}}